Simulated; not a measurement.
{"material": "amorphous HfAl₂O₅", "defect": "S in place of O", "method": "These results are calculated by density functional theory, in the hybrid HSE06 unless a key names another functional. The film is modelled by 6 periodic cells, with no surface, which were chosen from 8 for a low energy and a wide gap. First the learned potential PET-MAD-S 1.6 quenched them from the melt at about 70 K/ps, with springs to keep hot anions from pairing. r²SCAN then aged each by keeping whichever of over 100 local disturbances lowered it, and r²SCAN+rVV10 relaxed it to zero stress. Plain r²SCAN then relaxed its atoms once more. Each site is a random O atom of a cell. The film only relaxes about the defect, and isn't melted or annealed with it, so an impurity that was there during growth may be bonded otherwise. Our plane-wave PAW DFT code relaxed each charge at fixed volume and spin, first in r²SCAN (500 eV) from distorted starts and from the neighbouring charges' structures, and then in HSE06 (450 eV) from the best of those, at the k-point (¼, ¼, ¼), with Γ too for the band edges. Spin–orbit coupling and zero-point motion are left out. Charged cells have Kumagai and Oba's correction, and vertical levels that of Gake et al., both in our own code, with the film's dielectric constants from perturbation theory in r²SCAN, at Γ in one to three of its cells.", "known_error": "In our tests, mostly on vacancies, H and main-group guests in oxides and nitrides, a site's thermodynamic level in HSE06 moved by 0.05 eV in VASP at the same structures (root mean square), by 0.2 in a cell four times as large, and by 0.2 with 60% more starts, which moved a mean of six sites by 0.1. Most hardly moved, and a few by 1 eV or more. Those starts moved HSE06's vertical levels by 0.4 eV, and formation energies in both HSE06 and r²SCAN by 0.2, apart from two sites in Si₃N₄. Where we compared them, HSE06's gaps of such cells lay from about 1.5 eV under measured ones (SiO₂ and AlN) to about 1 over (Nb₂O₅), so whether a level near an edge is in a real film's gap isn't settled.", "check_against_measurements": "In HSE06, eleven vertical levels in amorphous oxides were 0.9 eV from measured absorption, photoemission and detrapping energies (root mean square), which misses our bar of 0.6, though an absorption also has the attraction that these leave out. The error in a change was 1.2 eV, against 2.1 for predicting none. HSE06's thermodynamic levels in two silicate glasses failed against redox potentials in melts: under 80% of pairs were in order, and changes were worse than predicting none. A melt compensates each charge and these cells don't, and the errors follow the defect's charge, by about 1 eV for each unit.", "definitions": "A level is the Fermi level at which two relaxed charges are equal in energy, whatever barrier lies between them. A vertical level keeps the atoms of its first charge, and has no attraction between electron and hole. Each method's edges are its own highest filled and lowest empty levels of the same cell with nothing added. They can be tail states, and they and the film's own traps can lie on the miscoordinated atoms that a fast quench leaves. U is the level at which a charge gains an electron less that at which it loses one. It is given only at sites where every carrier is on or beside the defect, so its mean needn't be the difference of the mean levels. A carrier counts as spread if under about half of it lies in a sphere of 15 atoms' volume. So small a cell can't hold a shallow, hydrogen-like state. A state with no unpaired electron is spin-restricted. Each method has its own state of each charge, which is the lowest that it found, except that one with a spread carrier has to be 0.7 eV lower to count, and one with a carrier trapped elsewhere 0.5 eV. Charges that weren't tried can be lower, as the film itself can trap further carriers. A bond is any contact within 0.45 Å of the covalent radii's sum that no third atom bridges at over 80°. Formation energies have the Fermi level at the method's own valence edge, and exchange atoms with orthorhombic S₈ and O₂ molecules. They leave out what the glass itself gained, where undoing the defect shows a gain. An atom's spin or share is that in its Voronoi cell.", "charges_tried": ["+2", "+1", "0", "−1"], "site": "5 of 6", "place_angstrom": [1.36, 9.09, 6.71], "bonds_of_the_O_that_was_there_in_r2scan": "Al at 1.75, Al at 1.82, Hf at 2.14 Å", "the_host_cells_atoms_by_number_of_bonds_in_r2scan": {"Al": {"4": 15, "5": 12, "6": 1}, "Hf": {"5": 1, "6": 10, "7": 3}, "O": {"2": 6, "3": 56, "4": 8}}, "structure_before_relaxing_made_from_the_r2scan_host": {"lattice_angstrom": [[10.618, 0.159, -0.004], [0.159, 11.308, 0.23], [-0.005, 0.229, 10.898]], "positions_angstrom": {"Al1": [0.99, 9.96, 5.15], "Al2": [2.52, 11.26, 3.13], "Al3": [4.6, 9.72, 4.42], "Al4": [9.24, 10.96, 9.61], "Al5": [4.25, 2.27, 3.97], "Al6": [3.45, 5.4, 7.94], "Al7": [0.37, 10.29, 1.71], "Al8": [7.95, 9.86, 1.03], "Al9": [1.33, 5.86, 6.26], "Al10": [2.02, 4.98, 10.68], "Al11": [8.77, 0.58, 6.3], "Al12": [4.76, 6.37, 10.6], "Al13": [8.96, 1.45, 0.62], "Al14": [5.3, 5.09, 2.77], "Al15": [1.32, 0.73, 10.4], "Al16": [6.18, 1.04, 2.01], "Al17": [0.28, 8.64, 10.12], "Al18": [4.34, 3.21, 1.13], "Al19": [1.11, 1.17, 5.49], "Al20": [1.08, 3.37, 8.15], "Al21": [9.32, 8.65, 3.55], "Al22": [3.36, 9.65, 9.55], "Al23": [10.14, 5.83, 8.77], "Al24": [3.46, 7.29, 4.1], "Al25": [6.49, 0.38, 4.96], "Al26": [2.28, 7.64, 0.85], "Al27": [2.99, 8.5, 6.92], "Al28": [2.62, 1.19, 8.22], "Hf29": [7.99, 7.47, 10.2], "Hf30": [9.93, 8.75, 7.07], "Hf31": [6.82, 5.94, 7.63], "Hf32": [9.13, 1.92, 3.62], "Hf33": [6.51, 9.34, 7.4], "Hf34": [1.32, 2.82, 2.35], "Hf35": [6.52, 7.05, 4.59], "Hf36": [5.72, 0.67, 9.84], "Hf37": [5.57, 2.73, 7.17], "Hf38": [8.48, 2.88, 8.6], "Hf39": [5.12, 9.12, 1.51], "Hf40": [1.18, 5.87, 3.1], "Hf41": [9.1, 4.32, 5.71], "Hf42": [8.8, 5.41, 2.33], "O43": [9.84, 7.03, 2.91], "O44": [-0.4, 8.75, 5.03], "O45": [10.76, 5.18, 5.09], "O46": [4.16, 9.29, 8.01], "O47": [4.97, 4.94, 0.99], "O48": [6.89, 5.74, 3.03], "O49": [3.45, 5.52, 9.72], "O50": [10.42, 11.64, 10.9], "O51": [6.49, 10.65, 1.79], "O52": [8.18, 5.79, 0.59], "O53": [8.33, 10.14, 6.82], "O54": [2.52, 7.51, 2.63], "O55": [5.89, 7.5, 6.52], "O56": [1.64, 2.17, 9.41], "O57": [6.76, 1.24, 6.45], "O58": [10.59, 6.75, 7.27], "O59": [5.05, 4.78, 7.62], "O60": [10.23, 1.65, 1.87], "O61": [4.64, 5.96, 4.13], "O62": [2.31, 4.28, 3.22], "O63": [3.49, 8.68, 5.24], "O64": [6.07, 6.77, 9.51], "O65": [2.81, 6.82, 7.22], "O66": [4.97, 3.37, 2.82], "O67": [10.62, 11.42, 5.97], "O68": [7.7, 8.43, 4.06], "O69": [5.77, 10.23, 5.6], "O70": [8.99, 0.97, 8.14], "O71": [7.84, 5.96, 5.76], "O72": [7.95, 7.96, 8.06], "O73": [8.13, 0.37, 4.42], "O74": [9.1, 2.97, 10.39], "O75": [4.14, 7.57, 0.55], "O76": [10.39, 9.83, 8.73], "O77": [0.83, 8.78, 0.91], "O78": [2.26, -0.05, 4.84], "O79": [2.14, 8.4, 9.92], "O80": [8.38, 5.52, 8.87], "O81": [8.55, 3.84, 3.77], "O82": [9.14, 2.3, 5.74], "O83": [1.06, 10.2, 3.36], "O84": [5.16, 8.28, 3.45], "O85": [6.88, 8.38, 0.8], "O86": [0.81, 4.68, 9.48], "O87": [9.29, 9.92, 2.24], "O88": [1.63, 1.9, 6.98], "O89": [1.64, 6.0, 0.91], "O90": [4.33, 1.43, 8.38], "O91": [7.76, 1.75, 1.97], "O92": [5.18, 1.71, 0.68], "O93": [10.57, 4.48, 2.12], "O94": [4.48, 10.43, 10.74], "O95": [1.75, 0.12, 1.15], "O96": [4.0, 10.35, 2.89], "O97": [7.82, 0.41, 10.65], "O98": [10.08, 7.26, 9.83], "O99": [0.55, 2.11, 4.11], "O100": [2.31, 11.07, 9.36], "O101": [10.04, 3.94, 7.63], "O102": [2.12, 4.47, 7.22], "O103": [8.93, 9.39, 10.57], "O104": [7.35, 3.9, 7.08], "O105": [2.63, 3.32, 0.68], "O106": [5.53, 1.03, 3.66], "O107": [4.38, 2.61, 5.63], "O108": [2.01, 6.57, 4.81], "O109": [2.95, 1.66, 2.95], "O110": [6.58, 10.49, 9.0], "O111": [6.56, 2.34, 9.05], "S112": [1.36, 9.09, 6.71]}}, "gap_in_hse06_ev": 5.74, "gap_in_r2scan_ev": 4.64, "levels": [{"charges": "+2/+1", "above_valence_edge_in_hse06_ev": 2.34, "below_conduction_edge_in_hse06_ev": 3.4, "above_valence_edge_in_r2scan_ev": 1.37}, {"charges": "+1/0", "above_valence_edge_in_hse06_ev": 2.14, "below_conduction_edge_in_hse06_ev": 3.6, "above_valence_edge_in_r2scan_ev": 1.39}, {"charges": "0/−1", "above_valence_edge_in_hse06_ev": 5.49, "below_conduction_edge_in_hse06_ev": 0.25, "above_valence_edge_in_r2scan_ev": 4.61, "notes_on_hse06": ["Here a carrier lies mainly on the film's atoms beyond the defect's first neighbours at charge −1, in a trap that the film has anyway or that the defect made."]}, {"charges": "+2/0", "above_valence_edge_in_hse06_ev": 2.24, "below_conduction_edge_in_hse06_ev": 3.5, "above_valence_edge_in_r2scan_ev": 1.38}], "vertical_levels": [{"from_charge": "+2", "to_charge": "+1", "above_valence_edge_in_hse06_ev": 5.52, "below_conduction_edge_in_hse06_ev": 0.22}, {"from_charge": "+1", "to_charge": "0", "above_valence_edge_in_hse06_ev": 3.63, "below_conduction_edge_in_hse06_ev": 2.11}, {"from_charge": "0", "to_charge": "+1", "above_valence_edge_in_hse06_ev": 0.18, "below_conduction_edge_in_hse06_ev": 5.56}], "u_by_charge_in_hse06_ev": {"+1": -0.2}, "states_in_hse06": [{"charge": "+2", "unpaired_electrons": 0, "carriers": "on or beside the defect", "lowest_of_the_charges_tried_at_fermi_levels": "below 2.24 eV", "formation_energy_in_r2scan_ev": 1.53, "correction_included_in_hse06_ev": 0.68, "bonds_of_the_added_S": "O at 1.73, Al at 2.44 Å", "new_bonds_between_anions": ["O76–S112 at 1.73 Å"], "other_minima": [{"uncorrected_energy_over_this_in_hse06_ev": 1.22, "unpaired_electrons": 2}], "unpaired_electrons_tried_in_either_method": [0, 2], "starts": {"HSE06": 2, "r²SCAN": 13}, "largest_force_ev_per_angstrom": 0.024, "relaxed_positions_of_atoms_that_moved_over_0.15_angstrom": {"Al1": [0.89, 10.08, 5.03], "Al4": [8.83, 11.08, 9.58], "Al27": [3.96, 8.09, 6.93], "Hf30": [9.71, 8.49, 6.88], "Hf33": [6.58, 9.48, 7.46], "O46": [4.48, 9.25, 8.16], "O55": [5.68, 7.55, 6.57], "O65": [2.98, 6.73, 7.22], "O67": [10.59, 11.54, 5.81], "O68": [7.78, 8.43, 4.21], "O76": [10.74, 9.57, 8.37], "O103": [9.02, 9.45, 10.33], "O110": [6.92, 10.66, 9.04], "S112": [1.45, 9.28, 7.27]}}, {"charge": "+1", "unpaired_electrons": 1, "carriers": "on or beside the defect", "formation_energy_in_r2scan_ev": 2.9, "correction_included_in_hse06_ev": 0.22, "bonds_of_the_added_S": "Al at 2.30, Hf at 2.57, Al at 2.57 Å", "atoms_with_most_spin": [{"atom": "S112", "spin": 0.74}], "unpaired_electrons_tried_in_either_method": [1], "starts": {"HSE06": 1, "r²SCAN": 17}, "largest_force_ev_per_angstrom": 0.035, "relaxed_positions_of_atoms_that_moved_over_0.15_angstrom": {"Al27": [3.96, 8.11, 6.9], "Hf30": [9.79, 8.65, 7.08], "Hf33": [6.59, 9.45, 7.46], "O46": [4.5, 9.23, 8.15], "O55": [5.71, 7.53, 6.57], "O65": [2.99, 6.75, 7.2], "O68": [7.77, 8.42, 4.2], "O110": [6.86, 10.58, 9.04], "S112": [1.64, 9.2, 7.08]}}, {"charge": "0", "unpaired_electrons": 0, "lowest_of_the_charges_tried_at_fermi_levels": "above 2.24 eV and below 5.49 eV", "formation_energy_in_r2scan_ev": 4.29, "bonds_of_the_added_S": "Al at 2.18, Al at 2.22, Hf at 2.71 Å", "unpaired_electrons_tried_in_either_method": [0], "starts": {"HSE06": 1, "r²SCAN": 11}, "largest_force_ev_per_angstrom": 0.017, "relaxed_positions_of_atoms_that_moved_over_0.15_angstrom": {"Al1": [0.72, 10.01, 4.95], "Al2": [2.64, 11.38, 2.89], "Al3": [4.71, 9.76, 4.3], "Al4": [8.97, 10.9, 9.58], "Al5": [4.05, 1.99, 4.01], "Al14": [5.21, 4.95, 2.86], "Al18": [4.14, 3.0, 1.34], "Al19": [1.28, 1.32, 5.31], "Al27": [3.39, 8.45, 6.88], "Hf30": [9.79, 8.71, 7.14], "Hf34": [1.25, 2.93, 2.22], "O46": [4.41, 9.26, 8.11], "O47": [4.84, 4.83, 1.09], "O63": [3.63, 8.71, 5.17], "O66": [4.93, 3.24, 2.97], "O67": [10.6, 11.7, 5.47], "O76": [10.2, 9.79, 8.76], "O78": [2.72, 0.64, 4.5], "O83": [1.2, 10.33, 3.32], "O95": [1.75, 0.03, 1.0], "O99": [0.62, 2.35, 4.06], "O106": [5.42, 0.85, 3.64], "O109": [3.07, 1.79, 2.44], "O110": [6.9, 10.56, 9.03], "S112": [1.59, 9.74, 6.93]}}, {"charge": "−1", "unpaired_electrons": 1, "carriers": "some trapped elsewhere in the film", "lowest_of_the_charges_tried_at_fermi_levels": "above 5.49 eV", "formation_energy_in_r2scan_ev": 8.9, "correction_included_in_hse06_ev": -0.03, "bonds_of_the_added_S": "Al at 2.18, Al at 2.22, Hf at 2.80 Å", "atoms_with_most_spin": [{"atom": "Hf30", "spin": 0.31, "from_the_added_atom_angstrom": 2.8, "bonds": "O at 2.05, O at 2.08, O at 2.13, O at 2.17, O at 2.20, S at 2.80 Å"}, {"atom": "Hf33", "spin": 0.27, "from_the_added_atom_angstrom": 5.1, "bonds": "O at 2.09, O at 2.10, O at 2.10, O at 2.12, O at 2.18, O at 2.33 Å"}], "other_minima": [{"uncorrected_energy_over_this_in_hse06_ev": 0.06, "unpaired_electrons": 1}], "unpaired_electrons_tried_in_either_method": [1], "starts": {"HSE06": 3, "r²SCAN": 11}, "largest_force_ev_per_angstrom": 0.021, "relaxed_positions_of_atoms_that_moved_over_0.15_angstrom": {"Al1": [0.67, 10.01, 4.94], "Al2": [2.65, 11.38, 2.89], "Al3": [4.68, 9.76, 4.3], "Al4": [8.88, 10.9, 9.51], "Al5": [4.07, 2.0, 4.02], "Al11": [8.64, 0.73, 6.36], "Al14": [5.22, 4.95, 2.88], "Al18": [4.15, 3.0, 1.35], "Al19": [1.31, 1.31, 5.31], "Al27": [3.34, 8.47, 6.89], "Hf30": [9.65, 8.66, 7.09], "Hf32": [9.25, 1.84, 3.71], "Hf34": [1.26, 2.93, 2.23], "O46": [4.39, 9.23, 8.1], "O47": [4.83, 4.83, 1.11], "O48": [6.84, 5.62, 3.14], "O53": [8.39, 10.3, 6.86], "O62": [2.34, 4.36, 3.09], "O64": [6.09, 6.62, 9.61], "O66": [4.95, 3.24, 2.98], "O67": [10.62, 11.73, 5.42], "O68": [7.64, 8.32, 3.85], "O72": [7.9, 7.92, 8.2], "O76": [10.12, 9.78, 8.75], "O78": [2.76, 0.63, 4.5], "O83": [1.21, 10.33, 3.32], "O95": [1.78, 0.03, 0.99], "O99": [0.67, 2.37, 4.07], "O106": [5.45, 0.86, 3.65], "O109": [3.08, 1.8, 2.44], "O110": [6.95, 10.59, 9.02], "S112": [1.53, 9.76, 6.93]}}]}